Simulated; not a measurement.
{"formula": "K3Pr2TbSe6", "space_group": "C2/m", "property": "band gap", "method": {"name": "HSE06, without phonons or spin–orbit coupling", "program": "our DFT code", "known_error": "In our tests on six semiconductors with 4f electrons in the core, HSE06's gap was narrower than the measured one, mostly an edge of absorption, by 0.35 eV on average and by up to 0.6."}, "notes": ["Real 4f levels can lie within the gap, and absorb light below it.", "Coordinates of k are in the reciprocal axes of the conventional cell.", "The remaining notes are on the crystal's structure and ground state.", "Pr and Tb are calculated as trivalent, with their 4f electrons held in the core, so those moments and levels are left out. Their PAW files are pslibrary's, regenerated with an added f projector that was set by agreement with VASP."], "structure": {"cell": {"a": 7.437, "b": 12.883, "c": 7.964, "beta": 108.15}, "sites": [["K", "2a", 0, 0, 0], ["K", "4g", 0, 0.3317, 0], ["Pr", "4h", 0, 0.1664, 0.5], ["Tb", "2d", 0, 0.5, 0.5], ["Se", "4i", 0.247, 0, 0.7137], ["Se", "8j", 0.2332, 0.3378, 0.7132]], "relaxed_in": "r²SCAN+rVV10", "starting_structure": "a calculated one from the Alexandria database"}, "values": {"band_gap_eV": 2.64, "gap_type": "indirect", "valence_top_at": "Γ", "conduction_bottom_at": "zone-boundary point k = (0, 1, 0)", "least_direct_gap_eV": 3.08, "least_direct_gap_at": "zone-boundary point k = (0.5, 0.5, −0.5)"}, "ground_state": {"method": "r²SCAN+rVV10", "program": "our DFT code", "energy_above_hull_meV_per_atom": 3, "band_gap_eV": 2.17, "magnetic_order_without_4f_moments": "none"}, "run_times": {"this_property": ["Our DFT code, HSE06 single point with band energies (12 atoms, 3×3×3 k-mesh, bands at 5 k-points): 94 s on 16 vCPUs (AMD EPYC)."]}}